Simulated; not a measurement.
{"formula": "Tl3LaNd2Te6", "space_group": "C2/m", "property": "effective masses", "method": {"name": "r²SCAN+rVV10 without spin–orbit coupling or phonons, as the bare bands' conductivity masses, averaged over each edge's carriers at 300 K", "program": "Our DFT code and BoltzTraP2 26.3.1", "known_error": "We have no test with 4f electrons in the core, and in our tests against HSE06 with spin–orbit coupling, r²SCAN's mean masses were 8% off for the electrons of 12 semiconductors and 13% off for the holes of nine, which were mostly too light."}, "notes": ["A carrier's mass is the harmonic mean over directions.", "The distance to the next band is the least at one k-point, among the states within 0.1 eV of the edge.", "Spin–orbit coupling on its heavy atoms can change the masses markedly.", "Real 4f levels, which are left out, can lie within the gap, and then take the place of a band edge.", "Coordinates of k are in the reciprocal axes of the conventional cell.", "The remaining notes are on the crystal's structure and ground state.", "Nd is calculated as trivalent, with its 4f electrons held in the core, so their moment and levels are left out. Its PAW file is pslibrary's, regenerated with an added f projector that was set by agreement with VASP.", "Without spin–orbit coupling, a narrow gap in r²SCAN+rVV10 of a compound of Sb, Te, Hg or Tl can be too wide as well as too narrow.", "With spin–orbit coupling a gap in r²SCAN+rVV10 is usually too narrow, so it needn't be nearer the real one than the gap without.", "The ground state's values with spin–orbit coupling are our DFT code's without it, plus the changes that VASP finds in r²SCAN, since our DFT code can't add it with our PAW files that hold 4f electrons in the core."], "caution": "The crystal's structure or ground state is in some doubt; see the notes after the results.", "values": {"electron_mass_mₑ": 0.64, "electron_masses_by_direction_mₑ": {"along a": 0.44, "along b": 0.48, "normal to the ab plane": 2.6}, "electron_density_of_states_mass_mₑ": 2.0, "effective_density_of_conduction_states_at_300_K_per_cm3": 7.1e+19, "conduction_bottom_at": "zone-boundary point k = (0.5, 0.5, −0.5)", "distance_to_the_next_conduction_band_eV": 0.18, "hole_mass_mₑ": 0.25, "hole_masses_by_direction_mₑ": {"normal to the ab plane": 0.21, "along a": 0.27, "along b": 0.27}, "hole_density_of_states_mass_mₑ": 0.24, "effective_density_of_valence_states_at_300_K_per_cm3": 3e+18, "valence_top_at": "zone-boundary point k = (0, 0, 0.5)", "distance_to_the_next_valence_band_eV": 0.87}, "structure": {"cell": {"a": 7.904, "b": 13.689, "c": 8.482, "beta": 108.09}, "sites": [["Tl", "2a", 0, 0, 0], ["Tl", "4g", 0, 0.3343, 0], ["La", "2d", 0, 0.5, 0.5], ["Nd", "4h", 0, 0.1668, 0.5], ["Te", "4i", 0.2369, 0, 0.7233], ["Te", "8j", 0.2436, 0.3313, 0.7246]], "relaxed_in": "r²SCAN+rVV10", "starting_structure": "a calculated one from the Alexandria database"}, "ground_state": {"method": "r²SCAN+rVV10", "program": "our DFT code", "energy_above_hull_meV_per_atom": 0, "magnetic_order_without_4f_moments": "none"}, "notes_on_the_results": {"notes": ["The remaining notes are on the crystal's structure and ground state.", "The ground state's band edges weren't searched for again with spin–orbit coupling, so its gap with that may be too wide."]}, "run_times": {"this_property": ["Our DFT code, r²SCAN+rVV10 single point with band energies, 6 runs (12 atoms, 63 k-points): from 24 s (bands at 46 k-points) to 62 s (bands at 272 k-points) on 16 vCPUs (Intel Xeon), summing to 5.0 min.", "BoltzTraP2, band interpolation and Boltzmann transport (12 atoms, 4 bands, 754 irreducible k-points): 31 s on 4 vCPUs (AMD EPYC).", "Together these used 82 vCPU-minutes."]}}